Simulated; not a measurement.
{"formula": "K2SnAs2Se6", "space_group": "P-3", "property": "refractive index and optical absorption", "method": {"name": "r²SCAN+rVV10 by independent particles, moved to HSE06's gap, without excitons, local fields, phonons or spin–orbit coupling", "program": "dft", "known_error": "In our tests on 54 crystals with direct gaps over 1.2 eV, it missed the refractive index measured below the gap by 3% on average, while Abbe numbers were about a quarter too high, and absorption near the edge was often only half the measured."}, "notes": ["Local fields, which are strong in a molecule or a molecular ion, would lower the index most along its bonds, and can halve the birefringence.", "The onsets share the error of HSE06's gap. In our tests on 150 semiconductors to which it gave 1 to 4 eV, HSE06 missed the measured gap by 0.3 eV on average, and was up to about 1 eV too narrow in ionic ones.", "Coordinates of k are in the reciprocal axes of the conventional cell."], "caution": "The crystal's structure or ground state is in some doubt; see the notes after the results.", "values": {"refractive_index_at_long_wavelengths": 2.71, "electronic_permittivity": 7.32, "refractive_index_at_589_nm": 2.98, "refractive_index_at_589_nm_by_polarisation": {"across c": 3.18, "along c": 2.56}, "birefringence_at_long_wavelengths": 0.475, "birefringence_at_589_nm": 0.626, "abbe_number": null, "onset_of_direct_absorption_at_1_per_μm_eV": 1.69, "onset_above_band_gap_eV": 0.35, "onset_of_direct_absorption_at_10_per_μm_eV": 1.81, "direct_absorption_at_589_nm_per_μm": 8.2, "efficiency_of_an_ideal_solar_cell_0.5_μm_thick_by_direct_absorption_percent": 22.2}, "structure": {"cell": {"a": 7.045, "c": 7.342}, "sites": [["K", "2d", "1/3", "2/3", 0.3955], ["Sn", "1a", 0, 0, 0], ["As", "2d", "1/3", "2/3", 0.9325], ["Se", "6g", 0.1051, 0.3355, 0.7667]], "relaxed_in": "r²SCAN+rVV10", "starting_structure": "a calculated one, made by putting other elements into a structure from the Materials Project or the Crystallography Open Database and relaxing it with the learned potential PET-OMat"}, "ground_state": {"method": "r²SCAN+rVV10", "program": "dft", "energy_above_hull_meV_per_atom": 0, "magnetic_order": "none"}, "notes_on_the_results": {"notes": ["Every transition is moved up by 0.37 eV, which makes the least direct gap 1.63 eV, as in HSE06. The band gap in HSE06 is 1.34 eV, and without phonons nothing is absorbed between the two.", "The transition across r²SCAN+rVV10's least direct gap, at a point near k = (0.07, 0, 0.02), is weak: its Kane energy 2|p|²/m is 0.10 eV, as a mean over polarisations (0.06 across c and 0.20 along c). The first transition at that point whose mean Kane energy is 1 eV or more lies 0.42 eV higher.", "The polarisations' onsets lie close together: their spread, from where one reaches 1 per μm to where all do, is 0.05 eV.", "Up to 9 eV, the mean ε₂, smoothed by 0.1 eV, has 5 peaks, of which the lowest in energy and the most prominent are 2.9 at 1.9 eV, 7.5 at 3.6 eV, 8.5 at 4.4 eV and 8.1 at 6.9 eV.", "Light of 589 nm lies above the direct gap, so the index there is the real part of a complex one, which we haven't tested and which can change fast with the wavelength. The mean index doesn't rise from 656 nm to 486, where it is 3.01 and 2.76, so it has no Abbe number.", "Sunlight (AM1.5G) offers 35.0 mA/cm² above the band gap of 1.34 eV, of which a film 500 nm thick on a mirror, with no reflection at its front, absorbs 23.3 by direct transitions. With only the radiative loss of a perfect absorber with that gap, a film's efficiency would be 22.2%.", "The remaining notes are on the crystal's structure and ground state.", "At its size, the gap in r²SCAN+rVV10 is typically 20 to 40% too narrow, by our tests, and can be under half the real one."]}, "run_times": {"this_property": ["HSE06 single point with band energies (11 atoms, 4×4×4 k-mesh, bands at 3 k-points): 22 s on 16 vCPUs (AMD EPYC).", "r²SCAN+rVV10 single point with independent-particle optics (11 atoms, 5×5×5 k-mesh, 136 bands, k·p interpolation between the k-points): 1.8 min on 4 vCPUs (Intel Xeon).", "r²SCAN+rVV10 single point with independent-particle optics (11 atoms, 5×5×5 k-mesh, 1 k-point for the optics, 18 empty bands): 36 s on 4 vCPUs (Intel Xeon).", "Together these used 15 vCPU-minutes."]}}